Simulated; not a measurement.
{"solid": "Ta2Si", "about": "A crystal that was tested as a rival to conductors in their atomic layer deposition. It may be unstable, or no solid at these temperatures. It was relaxed from a database's structure, with no shaking. No other forms were searched, so this needn't be the lowest or the usual one.", "method": "Plane-wave PAW DFT, with no Hubbard U or spin–orbit coupling. rev-vdW-DF2 made the structures, and the other functionals are single points on those. Each energy had a search for lower electronic states, and is extrapolated to no smearing. optB88-vdW is close kin to rev-vdW-DF2, so their agreement shows little, and RPBE has no dispersion, which leaves layered and molecular crystals strained or unbound. Every functional's thermal terms come from rev-vdW-DF2's harmonic phonons (by phonopy), at a fixed volume, with no electronic, magnetic or configurational entropy. Melting, sublimation and other changes of phase are ignored.", "lab_check": "Against 26 measured enthalpies of formation of silicides and aluminides, the mean absolute error was 0.032 eV an atom (5.9% of the mean size) in rev-vdW-DF2, 0.046 (8.6%) in r²SCAN+rVV10, 0.049 (9.1%) in optB88-vdW and 0.026 (4.8%) in RPBE. In rev-vdW-DF2, 226 differences between them of over 0.1 eV an atom (0.29 on average) were 15% off, and 100% had the right sign. So rev-vdW-DF2 met our pass mark (0.07 eV an atom and 15%, with differences under 50% off and 85% right in sign). Other solids weren't checked.", "formation_in_eV_an_atom": {"from": "solid Ta and solid Si", "static_energy": {"rev-vdW-DF2": -0.521, "r²SCAN+rVV10": -0.621, "optB88-vdW": -0.457, "RPBE": -0.551}, "agreement_on_that": "The methods agree on the sign, and range over 0.16 eV an atom, or 31% of their mean.", "enthalpy_at_298_K": {"rev-vdW-DF2": -0.519, "r²SCAN+rVV10": -0.619, "optB88-vdW": -0.455, "RPBE": -0.55}, "free_energy_at_200_°C": {"rev-vdW-DF2": -0.498, "r²SCAN+rVV10": -0.598, "optB88-vdW": -0.434, "RPBE": -0.529}, "free_energy_at_300_°C": {"rev-vdW-DF2": -0.494, "r²SCAN+rVV10": -0.594, "optB88-vdW": -0.43, "RPBE": -0.524}, "free_energy_at_400_°C": {"rev-vdW-DF2": -0.489, "r²SCAN+rVV10": -0.589, "optB88-vdW": -0.425, "RPBE": -0.52}}, "in_rev-vdW-DF2": {"space_group": "I4/mcm (140)", "volume_in_Å³_an_atom": 16.07, "shortest_distances_in_Å": {"Si–Si": 2.538, "Si–Ta": 2.633, "Ta–Ta": 2.843}, "structure": {"cell": {"a_Å": 5.044, "b_Å": 5.044, "c_Å": 5.044, "alpha": 104.663, "beta": 104.663, "gamma": 119.586}, "fractional_positions": "Ta 0.1630 0.3370 0.5000; Ta 0.3370 0.8370 0.1739; Ta 0.8370 0.6630 0.5000; Ta 0.6630 0.1630 0.8261; Si 0.7500 0.7500 0.0000; Si 0.2500 0.2500 0.0000"}, "phonons": {"atoms_in_the_supercell": 36, "highest_in_cm⁻¹_with_no_LO–TO_splitting": 436, "zero_point_energy_in_eV_an_atom": 0.039, "entropy_at_298_K_in_J/K_a_mole_of_formula_units": 90.3}}, "run_times": ["rev-vdW-DF2 relaxation of a crystal (6 atoms): 14 s on 16 vCPUs (AMD EPYC).", "rev-vdW-DF2 single point, with a search for lower electronic states (6 atoms): 20 s on 16 vCPUs (AMD EPYC).", "r²SCAN+rVV10 single point, with a search for lower electronic states (6 atoms): 27 s on 16 vCPUs (AMD EPYC).", "optB88-vdW single point, with a search for lower electronic states (6 atoms): 16 s on 16 vCPUs (AMD EPYC).", "RPBE single point, with a search for lower electronic states (6 atoms): 12 s on 16 vCPUs (AMD EPYC).", "rev-vdW-DF2 forces for phonopy's finite displacements, in the DFT code (36 atoms): 138 s on 16 vCPUs (AMD EPYC)."]}